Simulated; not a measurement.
{"series": "Core levels after adsorption of the hydrides of group 16 on bare NiAl(110)", "what_changes": "the element", "about": "These values are gathered from the members' own records, and the series may have further members that aren't given here. A pair of members is compared in the methods that have both. The methods disagree on it if two put it in opposite orders, each by more than any stated margin, and it's otherwise too close to tell if one is within that margin. Signs are counted likewise. A percentage is null where the mean size is within the margin. Agreement between methods doesn't show that they're right.", "quantities": [{"quantity": "shift of the named atom's line from the free molecule's, in eV", "methods_and_checks": ["Plane-wave PAW DFT in VASP 6.6.1, as the difference of total energies with and without a core hole, corrected on a surface for the hole's periodic images. Each functional takes the same structure, which r²SCAN+rVV10 in our DFT code relaxed, mostly from a learned potential's proposal. Each element's binding energies are tied to one measured line, so the functionals' agreement on their size shows little, and it's their changes between members that test them. The runs have a frozen core, and on our test molecules r²SCAN's 2p shifts of Al, Si, P and S were on average 6 to 7% larger than all-electron PySCF's, by up to 0.6 eV, and some metals' were off by as large a share or more. A small shift whose initial- and final-state parts nearly cancel can be off by a larger one. A member with unlike atoms of an element gives the sort that its note names. Unless the quantity names an element, that atom can be of another element from one member to the next, as the one that binds comes first. Outside metals each face has its own zero, its vacuum level, so a change of binding energy between faces includes that of their potentials, and spectra wouldn't show it as it stands. Members can differ in their site and coverage, and their own records have the known errors."], "members": [{"member": "H2O", "note": "1s of O in H2O, bonded to 2 H, and to Al of the surface; counted from free H2O's O bonded to 2 H; its sort is unchecked against measurements", "r²SCAN": -0.85, "RPBE": -1.2, "PBEsol": -1.0}, {"member": "H2S", "note": "2p3/2 of S in H2S, bonded to 2 H, and to Ni of the surface; counted from free H2S's S bonded to 2 H; its sort is unchecked against measurements", "r²SCAN": -1.36, "RPBE": -1.63, "PBEsol": -1.45}, {"member": "H2Se", "note": "3d5/2 of Se in H2Se, bonded to 2 H, and to Ni of the surface; counted from free H2Se's Se bonded to 2 H; its sort is unchecked against measurements", "r²SCAN": -1.4, "RPBE": -1.65, "PBEsol": -1.48}], "agreement": {"margin": 0.1, "all methods": {"on_each_member's_sign": {"agree": 3, "disagree": 0}, "on_each_pair's_order": {"agree": 2, "disagree": 0, "too_close_to_tell": 1}}, "RPBE against r²SCAN": {"on_each_member's_sign": {"agree": 3, "disagree": 0}, "on_each_pair's_order": {"agree": 2, "disagree": 0, "too_close_to_tell": 1}, "mean_difference": -0.29, "mean_absolute_difference_as_percent_of_the_mean_size": 24.1, "mean_absolute_difference_in_changes_between_members_as_percent_of_their_mean_size": 18.2}, "PBEsol against r²SCAN": {"on_each_member's_sign": {"agree": 3, "disagree": 0}, "on_each_pair's_order": {"agree": 2, "disagree": 0, "too_close_to_tell": 1}, "mean_difference": -0.107, "mean_absolute_difference_as_percent_of_the_mean_size": 8.9, "mean_absolute_difference_in_changes_between_members_as_percent_of_their_mean_size": 12.7}}}, {"quantity": "shift from the substrate's own line, of a surface atom that the species has changed, in eV", "methods_and_checks": ["Plane-wave PAW DFT in VASP 6.6.1, as the difference of total energies with and without a core hole, corrected on a surface for the hole's periodic images. Each functional takes the same structure, which r²SCAN+rVV10 in our DFT code relaxed, mostly from a learned potential's proposal. Each element's binding energies are tied to one measured line, so the functionals' agreement on their size shows little, and it's their changes between members that test them. The runs have a frozen core, and on our test molecules r²SCAN's 2p shifts of Al, Si, P and S were on average 6 to 7% larger than all-electron PySCF's, by up to 0.6 eV, and some metals' were off by as large a share or more. A small shift whose initial- and final-state parts nearly cancel can be off by a larger one. A member with unlike atoms of an element gives the sort that its note names. Unless the quantity names an element, that atom can be of another element from one member to the next, as the one that binds comes first. Outside metals each face has its own zero, its vacuum level, so a change of binding energy between faces includes that of their potentials, and spectra wouldn't show it as it stands. Members can differ in their site and coverage, and their own records have the known errors."], "members": [{"member": "H2O", "note": "2p3/2 of surface Al bonded to 6 Ni and 4 Al, and to O of the species; its sort is unchecked against measurements", "r²SCAN": 0.43, "RPBE": 0.42, "PBEsol": 0.42}, {"member": "H2S", "note": "2p3/2 of surface Ni bonded to 6 Al and 4 Ni, and to S of the species; its sort is unchecked against measurements", "r²SCAN": -0.09, "RPBE": -0.11, "PBEsol": -0.11}, {"member": "H2Se", "note": "2p3/2 of surface Ni bonded to 6 Al and 4 Ni, and to Se of the species; its sort is unchecked against measurements", "r²SCAN": -0.13, "RPBE": -0.14, "PBEsol": -0.15}], "agreement": {"margin": 0.1, "all methods": {"on_each_member's_sign": {"agree": 2, "disagree": 0, "too_close_to_tell": 1}, "on_each_pair's_order": {"agree": 2, "disagree": 0, "too_close_to_tell": 1}}, "RPBE against r²SCAN": {"on_each_member's_sign": {"agree": 2, "disagree": 0, "too_close_to_tell": 1}, "on_each_pair's_order": {"agree": 2, "disagree": 0, "too_close_to_tell": 1}, "mean_difference": -0.0133, "mean_absolute_difference_as_percent_of_the_mean_size": 6.2, "mean_absolute_difference_in_changes_between_members_as_percent_of_their_mean_size": 1.8}, "PBEsol against r²SCAN": {"on_each_member's_sign": {"agree": 2, "disagree": 0, "too_close_to_tell": 1}, "on_each_pair's_order": {"agree": 2, "disagree": 0, "too_close_to_tell": 1}, "mean_difference": -0.0167, "mean_absolute_difference_as_percent_of_the_mean_size": 7.7, "mean_absolute_difference_in_changes_between_members_as_percent_of_their_mean_size": 1.8}}}]}